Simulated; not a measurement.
{"formula": "Na2CaF4", "space_group": "I4_1/amd", "property": "refractive index and optical absorption", "method": {"name": "r²SCAN by independent particles, moved to HSE06's gap, without excitons, local fields, phonons or spin–orbit coupling", "program": "dft", "known_error": "In our tests on 54 crystals with direct gaps over 1.2 eV, it missed the refractive index measured below the gap by 3% on average, while Abbe numbers were about a quarter too high, and absorption near the edge was often only half the measured."}, "notes": ["The onsets rest on HSE06's gap, which is too narrow in such halides, and leave out excitons, which lower a real edge and so take back part of that error. In our tests on five, that gap lay from 1.5 eV under the measured edge of absorption to 0.3 above it.", "The remaining notes are on the crystal's structure and ground state.", "The gap of a halide in r²SCAN is typically 25 to 35% too narrow, by our tests."], "structure": {"origin_choice": 2, "cell": {"a": 7.134, "c": 7.055}, "sites": [["Na", "8c", 0, 0, 0], ["Ca", "4b", 0, 0.25, 0.375], ["F", "16h", 0, 0.0615, 0.6857]], "relaxed_in": "r²SCAN", "starting_structure": "a calculated one from the Alexandria database"}, "values": {"refractive_index_at_long_wavelengths": 1.39, "electronic_permittivity": 1.93, "refractive_index_at_589_nm": 1.4, "refractive_index_at_589_nm_by_polarisation": {"across c": 1.4, "along c": 1.39}, "birefringence_at_long_wavelengths": 0.01, "birefringence_at_589_nm": 0.01, "abbe_number": 100, "onset_of_direct_absorption_at_1_per_μm_eV": 8.92, "onset_above_band_gap_eV": 0.03, "onset_of_direct_absorption_at_10_per_μm_eV": 9.56, "direct_absorption_at_589_nm_per_μm": 0, "efficiency_of_an_ideal_solar_cell_0.5_μm_thick_by_direct_absorption_percent": 0.0}, "ground_state": {"method": "r²SCAN", "program": "dft", "energy_above_hull_meV_per_atom": 49, "magnetic_order": "none"}, "notes_on_the_results": {"notes": ["Every transition is moved up by 1.37 eV, which makes the least direct gap 8.89 eV, as in HSE06. That is also its band gap.", "The transition across r²SCAN's least direct gap, at Γ, is allowed: its Kane energy 2|p|²/m is 2.73 eV, as a mean over polarisations (4.1 across c and 0.00 along c). That is summed over the 2 transitions within about 0.03 eV of the lowest. Another strong transition lies only 0.06 eV higher, and isn't counted.", "The polarisations' onsets lie close together: their spread, from where one reaches 1 per μm to where all do, is 0.04 eV.", "Up to 16 eV, the mean ε₂, smoothed by 0.1 eV, has peaks of 3.5 at 12.1 eV and 0.89 at 14.7 eV."]}, "run_times": {"this_property": ["HSE06 single point with band energies (14 atoms, 3×3×3 k-mesh, bands at 4 k-points): 12 s on 16 vCPUs (Intel Xeon).", "r²SCAN single point with independent-particle optics (14 atoms, 5×5×5 k-mesh, 115 bands, k·p interpolation between the k-points): 64 s on 4 vCPUs (Intel Xeon).", "r²SCAN single point with independent-particle optics (14 atoms, 5×5×5 k-mesh, 1 k-point for the optics, 43 empty bands): 17 s on 4 vCPUs (Intel Xeon).", "Together these used 8.6 vCPU-minutes."]}}